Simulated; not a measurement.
{"formula": "RbTlHgBr4", "space_group": "P2_1/m", "property": "refractive index and optical absorption", "method": {"name": "r²SCAN+rVV10 by independent particles, moved to HSE06's gap, without excitons, local fields, phonons or spin–orbit coupling", "program": "dft", "known_error": "In our tests on 54 crystals with direct gaps over 1.2 eV, it missed the refractive index measured below the gap by 3% on average, while Abbe numbers were about a quarter too high, and absorption near the edge was often only half the measured."}, "notes": ["If p, d or f levels of Tl and Hg form a band edge, spin–orbit coupling mixes them, which can brighten a weak or forbidden transition, though not one that parity forbids.", "The onsets share the error of HSE06's gap. In our tests on 150 semiconductors to which it gave 1 to 4 eV, HSE06 missed the measured gap by 0.3 eV on average, and was up to about 1 eV too narrow in ionic ones.", "In our tests on five halides of Tl or Pb, HSE06's gap with the coupling was 0.4 to 1.0 eV narrower than the measured one.", "Coordinates of k are in the reciprocal axes of the conventional cell.", "The remaining notes are on the crystal's structure and ground state.", "Without spin–orbit coupling, the gap in r²SCAN+rVV10 of a halide of Tl or Pb is typically about 10% too narrow."], "caution": "Some of these results are doubtful; see the notes after them.", "values": {"refractive_index_at_long_wavelengths": 1.98, "electronic_permittivity": 3.94, "refractive_index_at_589_nm": 2.07, "refractive_index_at_589_nm_by_polarisation": {"along b": 1.99, "at 31° from a": 2.08, "at 12° from c": 2.14}, "birefringence_at_long_wavelengths": 0.121, "birefringence_at_589_nm": 0.146, "abbe_number": 14, "onset_of_direct_absorption_at_1_per_μm_eV": 3.65, "onset_above_band_gap_eV": 0.09, "onset_of_direct_absorption_at_10_per_μm_eV": 3.78, "direct_absorption_at_589_nm_per_μm": 0, "efficiency_of_an_ideal_solar_cell_0.5_μm_thick_by_direct_absorption_percent": 0.7}, "structure": {"cell": {"a": 7.592, "b": 7.435, "c": 9.1, "beta": 108.61}, "sites": [["Rb", "2e", 0.221, 0.25, 0.055], ["Tl", "2e", 0.2506, 0.25, 0.5664], ["Hg", "2e", 0.7645, 0.25, 0.2104], ["Br", "2e", 0.5728, 0.25, 0.3993], ["Br", "2e", 0.5931, 0.25, 0.9098], ["Br", "4f", -0.0186, 0.0117, 0.7256]], "relaxed_in": "r²SCAN+rVV10", "starting_structure": "a calculated one from the Alexandria database"}, "ground_state": {"method": "r²SCAN+rVV10", "program": "dft", "energy_above_hull_meV_per_atom": 33, "magnetic_order": "none"}, "notes_on_the_results": {"notes": ["Every transition is moved up by 0.74 eV, which makes the least direct gap 3.65 eV, as in HSE06. The band gap in HSE06 is 3.56 eV, and without phonons nothing is absorbed between the two.", "The transition across r²SCAN+rVV10's least direct gap, at a point near k = (0.22, 0, −0.01), is weak: its Kane energy 2|p|²/m is 0.83 eV, as a mean over polarisations. The first transition at that point whose mean Kane energy is 1 eV or more lies 0.13 eV higher.", "The polarisations' onsets lie close together: their spread, from where one reaches 1 per μm to where all do, is 0.07 eV.", "Up to 11 eV, the mean ε₂, smoothed by 0.1 eV, has peaks of 5.6 at 4.2 eV, 4.6 at 6.3 eV, 3.9 at 8.3 eV and 4.4 at 9.8 eV.", "Spin–orbit coupling, which is left out, narrows the least direct gap by 0.15 eV, and may move the onsets by as much."]}, "run_times": {"this_property": ["HSE06 single point with band energies (14 atoms, 3×3×3 k-mesh, bands at 9 k-points): 20 s on 16 vCPUs (AMD EPYC).", "r²SCAN+rVV10 single point with independent-particle optics (14 atoms, 36 k-points, 18-point k-mesh for the optics, 153 bands, k·p interpolation between the k-points): 2.4 min on 4 vCPUs (Intel Xeon).", "r²SCAN+rVV10 single point with independent-particle optics (14 atoms, 36 k-points, 1 k-point for the optics, 34 empty bands): 64 s on 4 vCPUs (Intel Xeon).", "Together these used 19 vCPU-minutes."]}}